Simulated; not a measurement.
{"formula": "ZrS3", "space_group": "P2_1/m", "property": "point defect", "of": {"defect": "As on S's site", "site": ["S", "2e", 0.0274, 0.25, 0.8285]}, "method": {"name": "HSE06 supercell at one k-point, with the atoms held where r²SCAN+rVV10 left them after a search in PBEsol, and corrected for its size", "program": "VASP 6.6.1, with our DFT code for the band gap and the permittivities, and pydefect 0.10.1 for the correction", "known_error": "Only two deep acceptors' levels were checked, which were 0.06 and 0.13 eV deeper than measured."}, "notes": ["Charges from +3 to −1 were calculated, in a supercell of 48 atoms whose images lie 9.8 Å apart. There, at one mean-value k-point, away from Γ, VASP relaxed 17 defect structures with PBEsol, and then, with r²SCAN+rVV10, the best at each charge that the defect held. A relaxation stops, often at its first step in the second functional, once it is predicted to gain under 4 meV more in the first or 8 meV in the second, and that gain is counted. One that runs out of steps may have up to 50 meV left. The size correction (after Kumagai and Oba) uses a static permittivity of 6.0 to 15.4 by axis. Of three sites it is on the one that is lowest at a charge of −1, by 0.02 and 0.82 eV in PBEsol. Its other charges were started only there, and on another site its levels may differ.", "Only the nearest neighbours are listed, so longer bonds may be left out.", "The remaining notes are on the crystal's structure and ground state.", "The gap in r²SCAN+rVV10 is typically 20 to 30% too narrow, by our tests."], "caution": "Some of these results are doubtful; see the notes after them.", "values": {"host_band_gap_eV": 1.98, "stable_charges": [3, 2, 1, 0, -1], "transition_levels": [{"charges": "+3/+2", "above_valence_band_eV": 0.06, "below_conduction_band_eV": 1.92}, {"charges": "+2/+1", "above_valence_band_eV": 0.5, "below_conduction_band_eV": 1.48}, {"charges": "+1/0", "above_valence_band_eV": 1.15, "below_conduction_band_eV": 0.84}, {"charges": "0/-1", "above_valence_band_eV": 1.33, "below_conduction_band_eV": 0.65}]}, "structure": {"cell": {"a": 5.147, "b": 3.637, "c": 9.014, "beta": 97.38}, "sites": [["Zr", "2e", 0.2153, 0.25, 0.3453], ["S", "2e", 0.0274, 0.25, 0.8285], ["S", "2e", 0.626, 0.25, 0.8317], ["S", "2e", 0.7375, 0.25, 0.4456]], "relaxed_in": "r²SCAN+rVV10", "starting_structure": "a calculated one from the Materials Project"}, "ground_state": {"method": "r²SCAN+rVV10", "program": "our DFT code", "energy_above_hull_meV_per_atom": 0, "magnetic_order": "none"}, "notes_on_the_results": {"notes": ["VASP then ran HSE06 on five of the defect's structures and on the perfect cell, with the atoms held. Those are the states that were stable in r²SCAN or might become so, and the hybrid hasn't tested any other charge. The valence-band top is the perfect cell's highest level, moved by r²SCAN's step from its k-point to the true top, and the gap of 2.0 eV is HSE06's by our DFT code.", "As the Fermi level rises through the gap, the defect's charge goes from +3 to +2, then +1, then 0, then −1. (+3/+2) lies 0.06 eV above the valence-band top and 1.92 eV below the conduction-band bottom. (+2/+1) lies 0.50 eV above the valence-band top and 1.48 eV below the conduction-band bottom. (+1/0) lies 1.15 eV above the valence-band top and 0.84 eV below the conduction-band bottom. (0/−1) lies 1.33 eV above the valence-band top and 0.65 eV below the conduction-band bottom.", "Counting from the valence-band top, the study from r²SCAN+rVV10's energies, in the same gap, has (+3/+2) at 0.04 eV; (+2/+1) at 0.49 eV; (+1/0) at 1.02 eV; (0/−1) at 1.32 eV.", "At a charge of −1, it has 1 S at 2.25 Å and 2 Zr at 2.66 Å, where S had 1 S at 2.07 Å and 2 Zr at 2.61 Å. At a charge of 0, with one unpaired electron and 50% of the atoms' spin on one As, it has 1 S at 2.20 Å, where S had 1 S at 2.07 Å. At a charge of +1, it has 2 S at 2.21 to 2.39 Å, where S had 1 S at 2.07 Å, and lies 0.9 Å off the site. At a charge of +2, with one unpaired electron and 52% of the atoms' spin on one As, it has 2 S at 2.18 to 2.31 Å, where S had 1 S at 2.07 Å, and lies 0.9 Å off the site. At a charge of +3, it has 4 S at 2.25 to 2.64 Å, where S had 1 S at 2.07 Å, and lies 1.9 Å off the site, and one S atom has moved 1.3 Å towards the defect's site.", "That near the valence-band top, and at so high a charge, (+3/+2) may not lie in the gap at all, given the error of the correction for the cell's size.", "The charge 0 is stable by only 0.09 eV, which is within this method's error, so it may not be stable at all."]}, "run_times": {"this_property": ["Our DFT code, r²SCAN single point, 2 runs (8 atoms): 8 s (60 k-points) and 21 s (210 k-points) on 4 vCPUs (Intel Xeon).", "Our DFT code, r²SCAN single point with band energies, 4 runs (8 atoms): from 9 s (60 k-points, bands at 125 k-points) to 20 s (120 k-points, bands at 4 k-points) on 4 vCPUs (Intel Xeon), summing to 58 s.", "Our DFT code, HSE06 single point with band energies (8 atoms, 96 k-points, bands at 3 k-points): 46 s on 16 vCPUs (AMD EPYC).", "Our DFT code, r²SCAN DFPT Γ-point phonons, permittivity and Born charges with their ground state (8 atoms, 96 k-points, 96-point k-mesh for the density and further k-points of its own for the field's response): 16 s on 16 vCPUs (AMD EPYC).", "pydefect, finite-size charge corrections, 22 runs: 2 s each on 4 vCPUs, summing to 44 s.", "Its runs, timed or not, include those on the perfect crystal, and the semilocal search for the defect's structures."]}}